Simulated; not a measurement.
{"formula": "LaV2Al20", "space_group": "Fd-3m", "property": "sound speeds, the Debye temperature, and rough estimates of the thermal conductivity", "method": {"name": "Christoffel's equation for sound, starting from the crystal as relaxed in BLYP", "program": "dft", "run_in": "BLYP", "by_quantity": ["Debye temperature, longitudinal speed of sound, transverse speed of sound: BLYP, from the elastic constants"], "in_general": "The elastic constants, from strained cells in the ground state's own method, give the speeds and the Debye temperature. Cahill's model gives the conductivity of a glass, and Slack's formula a rough one for the crystal, with no scattering calculated and the anharmonicity guessed from Poisson's ratio. In our test on 51 measured crystals, with r²SCAN's elastic constants, Slack's was typically off by a factor of 2.6, either way. The ground state's own program gives the stresses. Our own scripts fit the elastic constants to them, and apply the published formulas."}, "values": {"longitudinal_sound_speed_of_a_polycrystal_in_km/s": 6.51, "shear_sound_speed_of_a_polycrystal_in_km/s": 3.83, "Debye_mean_of_the_sound_speeds_in_km/s": 4.25, "highest_sound_speed_in_any_direction_in_km/s": 6.56, "lowest_sound_speed_in_any_direction_in_km/s": 3.75, "acoustic_impedance_of_a_polycrystal_in_MRayl": 20.8, "Debye_temperature_from_the_elastic_constants_in_K": 486, "least_lattice_thermal_conductivity_at_300_K_by_Cahill's_model_in_W/(m_K)": 1.0, "lattice_thermal_conductivity_at_300_K_by_Slack's_formula_in_W/(m_K)": null}, "structure": {"origin_choice": 2, "cell": {"a": 14.805}, "sites": [["La", "8a", 0.125, 0.125, 0.125], ["V", "16d", 0.5, 0.5, 0.5], ["Al", "16c", 0, 0, 0], ["Al", "48f", 0.4857, 0.125, 0.125], ["Al", "96g", 0.0586, 0.0586, 0.3259]], "relaxed_in": "BLYP", "starting_structure": "a measured one from the Crystallography Open Database"}, "notes_on_the_results": {"notes": ["Sound, from the elastic constants by the DFT code's BLYP: in a polycrystal 6.51 km/s lengthwise and 3.83 in shear, from a bulk modulus of 72.9 GPa, a shear modulus of 47.0 GPa and a density of 3.19 g/cm³. Its acoustic impedance is 20.8 MRayl.", "The three waves' speeds in km/s are 6.45, 3.89 and 3.89 along a. Over all directions they range from 3.75 to 6.56.", "Debye temperature: 486 K, from a mean speed of 4.25 km/s, which is over the single crystal's directions and weights the slowest waves most.", "Cahill's model gives 1.00 W/(m K) at 300 K for the conductivity that its lattice would have as a glass, which is roughly the least that it could have.", "In BLYP it is a metal, whose electrons carry and scatter heat, so Slack's estimate is left out."]}, "run_times": {"this_calculation": ["BLYP relaxation in a fixed cell for the elastic constants, 2 runs (46 atoms, 7×7×7 k-mesh, 4 steps): 86 s to 3.6 min each on 16 vCPUs."]}}